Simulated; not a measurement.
{"material": "amorphous Sr₀.₉Si₀.₁O₁.₁ on 4H-SiC", "family": "amorphous insulators on GaN and silicon carbide", "design": {"channel": "4H-SiC", "host": "Sr", "guest": "Si", "share": 0.1, "nitrogen": 0}, "what": "one periodic stack of amorphous Sr₀.₉Si₀.₁O₁.₁ and 4H-SiC(0001), with two interfaces", "formula": "Sr41C120H24O63Si125", "method": "Quenched from the melt with the learned potential PET-MAD, and partly relaxed in r²SCAN with the channel's inner planes held. The barriers use this stack's line-up, HSE06 edges for the channel, and dielectric-dependent PBE0 edges for the vibrating glass. The channel is two mirrored halves, whose backs are capped with hydrogen and face each other across a gap.", "check_against_measurements": {"summary": "Barriers for holes were compared with 18 photoemission values from three groups, mostly of simple oxides on GaN. A change of insulator within one group's values was 0.63 eV off, against 1.03 eV for predicting no change, but among the metal oxides alone it was hardly better than predicting no change. Barriers for electrons failed the same check (1.6 eV off, no better than no change), and oxynitrides, the interface's own dipole and the other properties are unchecked.", "properties": {"barrier for holes": {"bar": "missed, with an error in a change of 0.63 eV, where 0.5 was allowed and predicting no change gives 1.03", "least_change_taken_as_resolved": "0.65 eV"}}, "failed": {"barrier for electrons": "an error in a change of 1.63 eV, against a bar of 0.50 and 1.60 for predicting no change"}}, "caveats": ["The hybrid's gaps of these glasses can miss those of real films by about 2 eV either way. Silica's is 9.9 eV against a measured 8.9 (Afanas'ev and Stesmans, 2000), and MgO's barriers on GaN are 2.3 eV for holes and 0.1 for electrons, against a measured 1.2 and 2.8 (Supardan and colleagues, 2019)."], "caution": "Some of these results are doubtful; see the notes after them.", "quench_ps": 13.8, "barriers_ev": {"electrons": -0.457, "holes": 2.038}, "r2scan_gap_at_one_k_point_ev": 1.448, "largest_force_left_ev_angstrom": 0.135, "structure_from_learned_potential": {"lattice_angstrom": [[9.228, 5.328, 0.0], [-9.228, 5.328, 0.0], [0.0, 0.0, 51.649]], "sites_fractional": [["Si", 0.9973, 0.4995, 0.5318], ["Si", 0.166, 0.8352, 0.5324], ["Si", 0.9973, 0.9967, 0.5318], ["Si", 0.1689, 0.3346, 0.5331], ["Si", 0.3334, 0.6689, 0.5324], ["Si", 0.333, 0.1672, 0.5224], ["Si", 0.4976, 0.5028, 0.5317], ["Si", 0.6679, 0.8383, 0.5298], ["Si", 0.5048, 0.0024, 0.5298], ["Si", 0.6622, 0.3313, 0.5322], ["Si", 0.8325, 0.6675, 0.5323], ["Si", 0.8357, 0.1694, 0.5295], ["C", 0.1662, 0.6684, 0.5195], ["C", 0.3362, 0.0004, 0.5187], ["C", 0.1646, 0.1661, 0.5189], ["C", 0.3314, 0.501, 0.5192], ["C", 0.4995, 0.8345, 0.5182], ["C", 0.4996, 0.3362, 0.5181], ["C", 0.6658, 0.6691, 0.5193], ["C", 0.8349, 0.0021, 0.5179], ["C", 0.6679, 0.1689, 0.5181], ["C", 0.8292, 0.4984, 0.5192], ["C", 0.0001, 0.8333, 0.5189], ["C", 0.0029, 0.3342, 0.5191], ["Si", 0.166, 0.6666, 0.4827], ["Si", 0.3337, 0.9988, 0.4812], ["Si", 0.1653, 0.1669, 0.4815], ["Si", 0.3325, 0.5005, 0.4826], ["Si", 0.4998, 0.833, 0.4818], ["Si", 0.501, 0.335, 0.4812], ["Si", 0.6665, 0.6674, 0.4824], ["Si", 0.8335, 0.9998, 0.4817], ["Si", 0.6674, 0.1675, 0.4817], ["Si", 0.8328, 0.4998, 0.4826], ["Si", 0.9994, 0.8324, 0.4825], ["Si", 0.001, 0.334, 0.4823], ["C", 0.1667, 0.5, 0.4698], ["C", 0.3333, 0.8333, 0.4698], ["C", 0.1667, 1.0, 0.4698], ["C", 0.3333, 0.3333, 0.4698], ["C", 0.5, 0.6667, 0.4698], ["C", 0.5, 0.1667, 0.4698], ["C", 0.6667, 0.5, 0.4698], ["C", 0.8333, 0.8333, 0.4698], ["C", 0.6667, 1.0, 0.4698], ["C", 0.8333, 0.3333, 0.4698], ["C", 0.0, 0.6667, 0.4698], ["C", 0.0, 0.1667, 0.4698], ["Si", 0.1667, 0.5, 0.4331], ["Si", 0.3333, 0.8333, 0.4331], ["Si", 0.1667, 1.0, 0.4331], ["Si", 0.3333, 0.3333, 0.4331], ["Si", 0.5, 0.6667, 0.4331], ["Si", 0.5, 0.1667, 0.4331], ["Si", 0.6667, 0.5, 0.4331], ["Si", 0.8333, 0.8333, 0.4331], ["Si", 0.6667, 1.0, 0.4331], ["Si", 0.8333, 0.3333, 0.4331], ["Si", 0.0, 0.6667, 0.4331], ["Si", 0.0, 0.1667, 0.4331], ["C", 0.1667, 0.6667, 0.4209], ["C", 0.3333, 0.0, 0.4209], ["C", 0.1667, 0.1667, 0.4209], ["C", 0.3333, 0.5, 0.4209], ["C", 0.5, 0.8333, 0.4209], ["C", 0.5, 0.3333, 0.4209], ["C", 0.6667, 0.6667, 0.4209], ["C", 0.8333, 0.0, 0.4209], ["C", 0.6667, 0.1667, 0.4209], ["C", 0.8333, 0.5, 0.4209], ["C", 0.0, 0.8333, 0.4209], ["C", 0.0, 0.3333, 0.4209], ["Si", 0.1667, 0.6667, 0.3843], ["Si", 0.3333, 0.0, 0.3843], ["Si", 0.1667, 0.1667, 0.3843], ["Si", 0.3333, 0.5, 0.3843], ["Si", 0.5, 0.8333, 0.3843], ["Si", 0.5, 0.3333, 0.3843], ["Si", 0.6667, 0.6667, 0.3843], ["Si", 0.8333, 0.0, 0.3843], ["Si", 0.6667, 0.1667, 0.3843], ["Si", 0.8333, 0.5, 0.3843], ["Si", 0.0, 0.8333, 0.3843], ["Si", 0.0, 0.3333, 0.3843], ["C", 1.0, 0.5, 0.3723], ["C", 0.1667, 0.8333, 0.3723], ["C", 0.0, 0.0, 0.3723], ["C", 0.1667, 0.3333, 0.3723], ["C", 0.3333, 0.6667, 0.3723], ["C", 0.3333, 0.1667, 0.3723], ["C", 0.5, 0.5, 0.3723], ["C", 0.6667, 0.8333, 0.3723], ["C", 0.5, 1.0, 0.3723], ["C", 0.6667, 0.3333, 0.3723], ["C", 0.8333, 0.6667, 0.3723], ["C", 0.8333, 0.1667, 0.3723], ["Si", 1.0, 0.5, 0.3356], ["Si", 0.1667, 0.8333, 0.3356], ["Si", 0.0, 0.0, 0.3356], ["Si", 0.1667, 0.3333, 0.3356], ["Si", 0.3333, 0.6667, 0.3356], ["Si", 0.3333, 0.1667, 0.3356], ["Si", 0.5, 0.5, 0.3356], ["Si", 0.6667, 0.8333, 0.3356], ["Si", 0.5, 1.0, 0.3356], ["Si", 0.6667, 0.3333, 0.3356], ["Si", 0.8333, 0.6667, 0.3356], ["Si", 0.8333, 0.1667, 0.3356], ["C", 0.1667, 0.6667, 0.3234], ["C", 0.3333, 0.0, 0.3234], ["C", 0.1667, 0.1667, 0.3234], ["C", 0.3333, 0.5, 0.3234], ["C", 0.5, 0.8333, 0.3234], ["C", 0.5, 0.3333, 0.3234], ["C", 0.6667, 0.6667, 0.3234], ["C", 0.8333, 0.0, 0.3234], ["C", 0.6667, 0.1667, 0.3234], ["C", 0.8333, 0.5, 0.3234], ["C", 0.0, 0.8333, 0.3234], ["C", 0.0, 0.3333, 0.3234], ["H", 0.1667, 0.6667, 0.3027], ["H", 0.3333, 0.0, 0.3027], ["H", 0.1667, 0.1667, 0.3027], ["H", 0.3333, 0.5, 0.3027], ["H", 0.5, 0.8333, 0.3027], ["H", 0.5, 0.3333, 0.3027], ["H", 0.6667, 0.6667, 0.3027], ["H", 0.8333, 0.0, 0.3027], ["H", 0.6667, 0.1667, 0.3027], ["H", 0.8333, 0.5, 0.3027], ["H", 0.0, 0.8333, 0.3027], ["H", 0.0, 0.3333, 0.3027], ["Si", 0.0015, 0.5, 0.9977], ["Si", 0.1639, 0.8313, 0.0078], ["Si", 0.0049, 0.9955, 0.9992], ["Si", 0.1673, 0.3328, 0.9985], ["Si", 0.3388, 0.6727, 0.9974], ["Si", 0.3314, 0.1683, 0.0008], ["Si", 0.4992, 0.4988, 0.0009], ["Si", 0.6702, 0.8416, 0.9977], ["Si", 0.4963, 0.9979, 0.9989], ["Si", 0.6647, 0.3306, 0.0006], ["Si", 0.8303, 0.6612, 0.9986], ["Si", 0.8389, 0.1695, 0.9983], ["C", 0.1687, 0.666, 0.0116], ["C", 0.3311, 0.001, 0.0124], ["C", 0.1668, 0.1665, 0.0123], ["C", 0.3338, 0.5025, 0.0111], ["C", 0.5015, 0.8356, 0.0116], ["C", 0.4994, 0.3322, 0.0132], ["C", 0.6666, 0.6688, 0.011], ["C", 0.8386, 0.0019, 0.0113], ["C", 0.6664, 0.1646, 0.0112], ["C", 0.8333, 0.4972, 0.0114], ["C", 0.9955, 0.827, 0.0131], ["C", 0.0027, 0.3362, 0.0115], ["Si", 0.167, 0.6652, 0.049], ["Si", 0.3338, 0.001, 0.0495], ["Si", 0.1663, 0.1673, 0.0486], ["Si", 0.3335, 0.5009, 0.0481], ["Si", 0.501, 0.8336, 0.048], ["Si", 0.4999, 0.3335, 0.0492], ["Si", 0.6665, 0.6674, 0.048], ["Si", 0.8342, 0.0007, 0.0479], ["Si", 0.6673, 0.1661, 0.0481], ["Si", 0.8332, 0.499, 0.0482], ["Si", 0.998, 0.8321, 0.0496], ["Si", 0.0, 0.3335, 0.048], ["C", 0.1667, 0.5, 0.0608], ["C", 0.3333, 0.8333, 0.0608], ["C", 0.1667, 1.0, 0.0608], ["C", 0.3333, 0.3333, 0.0608], ["C", 0.5, 0.6667, 0.0608], ["C", 0.5, 0.1667, 0.0608], ["C", 0.6667, 0.5, 0.0608], ["C", 0.8333, 0.8333, 0.0608], ["C", 0.6667, 1.0, 0.0608], ["C", 0.8333, 0.3333, 0.0608], ["C", 0.0, 0.6667, 0.0608], ["C", 0.0, 0.1667, 0.0608], ["Si", 0.1667, 0.5, 0.0975], ["Si", 0.3333, 0.8333, 0.0975], ["Si", 0.1667, 1.0, 0.0975], ["Si", 0.3333, 0.3333, 0.0975], ["Si", 0.5, 0.6667, 0.0975], ["Si", 0.5, 0.1667, 0.0975], ["Si", 0.6667, 0.5, 0.0975], ["Si", 0.8333, 0.8333, 0.0975], ["Si", 0.6667, 1.0, 0.0975], ["Si", 0.8333, 0.3333, 0.0975], ["Si", 0.0, 0.6667, 0.0975], ["Si", 0.0, 0.1667, 0.0975], ["C", 0.1667, 0.6667, 0.1097], ["C", 0.3333, 0.0, 0.1097], ["C", 0.1667, 0.1667, 0.1097], ["C", 0.3333, 0.5, 0.1097], ["C", 0.5, 0.8333, 0.1097], ["C", 0.5, 0.3333, 0.1097], ["C", 0.6667, 0.6667, 0.1097], ["C", 0.8333, 0.0, 0.1097], ["C", 0.6667, 0.1667, 0.1097], ["C", 0.8333, 0.5, 0.1097], ["C", 0.0, 0.8333, 0.1097], ["C", 0.0, 0.3333, 0.1097], ["Si", 0.1667, 0.6667, 0.1463], ["Si", 0.3333, 0.0, 0.1463], ["Si", 0.1667, 0.1667, 0.1463], ["Si", 0.3333, 0.5, 0.1463], ["Si", 0.5, 0.8333, 0.1463], ["Si", 0.5, 0.3333, 0.1463], ["Si", 0.6667, 0.6667, 0.1463], ["Si", 0.8333, 0.0, 0.1463], ["Si", 0.6667, 0.1667, 0.1463], ["Si", 0.8333, 0.5, 0.1463], ["Si", 0.0, 0.8333, 0.1463], ["Si", 0.0, 0.3333, 0.1463], ["C", 1.0, 0.5, 0.1583], ["C", 0.1667, 0.8333, 0.1583], ["C", 0.0, 0.0, 0.1583], ["C", 0.1667, 0.3333, 0.1583], ["C", 0.3333, 0.6667, 0.1583], ["C", 0.3333, 0.1667, 0.1583], ["C", 0.5, 0.5, 0.1583], ["C", 0.6667, 0.8333, 0.1583], ["C", 0.5, 1.0, 0.1583], ["C", 0.6667, 0.3333, 0.1583], ["C", 0.8333, 0.6667, 0.1583], ["C", 0.8333, 0.1667, 0.1583], ["Si", 1.0, 0.5, 0.195], ["Si", 0.1667, 0.8333, 0.195], ["Si", 0.0, 0.0, 0.195], ["Si", 0.1667, 0.3333, 0.195], ["Si", 0.3333, 0.6667, 0.195], ["Si", 0.3333, 0.1667, 0.195], ["Si", 0.5, 0.5, 0.195], ["Si", 0.6667, 0.8333, 0.195], ["Si", 0.5, 1.0, 0.195], ["Si", 0.6667, 0.3333, 0.195], ["Si", 0.8333, 0.6667, 0.195], ["Si", 0.8333, 0.1667, 0.195], ["C", 0.1667, 0.6667, 0.2072], ["C", 0.3333, 0.0, 0.2072], ["C", 0.1667, 0.1667, 0.2072], ["C", 0.3333, 0.5, 0.2072], ["C", 0.5, 0.8333, 0.2072], ["C", 0.5, 0.3333, 0.2072], ["C", 0.6667, 0.6667, 0.2072], ["C", 0.8333, 0.0, 0.2072], ["C", 0.6667, 0.1667, 0.2072], ["C", 0.8333, 0.5, 0.2072], ["C", 0.0, 0.8333, 0.2072], ["C", 0.0, 0.3333, 0.2072], ["H", 0.1667, 0.6667, 0.2279], ["H", 0.3333, 0.0, 0.2279], ["H", 0.1667, 0.1667, 0.2279], ["H", 0.3333, 0.5, 0.2279], ["H", 0.5, 0.8333, 0.2279], ["H", 0.5, 0.3333, 0.2279], ["H", 0.6667, 0.6667, 0.2279], ["H", 0.8333, 0.0, 0.2279], ["H", 0.6667, 0.1667, 0.2279], ["H", 0.8333, 0.5, 0.2279], ["H", 0.0, 0.8333, 0.2279], ["H", 0.0, 0.3333, 0.2279], ["O", 0.8459, 0.1765, 0.9671], ["Sr", 0.3332, 0.8393, 0.596], ["O", 0.6734, 0.8582, 0.9666], ["O", 0.2042, 0.6735, 0.9036], ["O", 0.9697, 0.3717, 0.8086], ["O", 0.8032, 0.6505, 0.9077], ["Sr", 0.4358, 0.6223, 0.8256], ["Sr", 0.7779, 0.4075, 0.7405], ["Si", 0.4334, 0.2424, 0.8276], ["O", 0.6326, 0.3125, 0.5629], ["Sr", 0.8069, 0.7595, 0.87], ["Sr", 0.6529, 0.8753, 0.7581], ["Sr", 0.5259, 0.445, 0.7763], ["O", 0.79, 0.2867, 0.9045], ["O", 0.5408, 0.1726, 0.8276], ["O", 0.5403, 0.3935, 0.729], ["O", 0.5182, 0.8078, 0.7151], ["O", 0.1883, 0.096, 0.6151], ["O", 0.3458, 0.6794, 0.5636], ["O", 0.8311, 0.6715, 0.5633], ["O", 0.1077, 0.8538, 0.793], ["Sr", 0.4166, 0.7813, 0.6643], ["O", 0.3252, 0.1731, 0.8526], ["Sr", 0.487, 0.5705, 0.7054], ["O", 0.3501, 0.183, 0.9686], ["Sr", 0.2907, 0.1761, 0.7234], ["O", 0.0427, 0.5099, 0.7436], ["Sr", 0.7732, 0.4004, 0.8232], ["Sr", 0.1595, 0.5056, 0.5941], ["Sr", 0.8159, 0.488, 0.5913], ["Sr", 0.5759, 0.0555, 0.7125], ["O", 0.3517, 0.2, 0.7989], ["Sr", 0.0035, 0.1507, 0.5974], ["O", 0.5073, 0.3426, 0.9261], ["O", 0.1086, 0.2109, 0.7442], ["O", 0.8229, 0.05, 0.9032], ["O", 0.7986, 0.2908, 0.6963], ["Sr", 0.1556, 0.8815, 0.8378], ["Sr", 0.0067, 0.1255, 0.9411], ["Sr", 0.7842, 0.0308, 0.8316], ["Sr", 0.1034, 0.0672, 0.7826], ["O", 0.1876, 0.8624, 0.563], ["O", 0.9953, 0.0014, 0.5626], ["O", 0.5526, 0.6724, 0.7851], ["O", 0.6396, 0.3274, 0.9682], ["O", 0.0581, 0.3043, 0.9025], ["O", 0.3462, 0.9903, 0.7368], ["Sr", 0.2338, 0.7386, 0.7197], ["Sr", 0.5359, 0.2289, 0.8888], ["O", 0.5142, 0.0608, 0.6642], ["O", 0.8521, 0.9871, 0.7877], ["Sr", 0.053, 0.3497, 0.7107], ["O", 0.7391, 0.4307, 0.6415], ["O", 0.6705, 0.8678, 0.562], ["O", 0.1701, 0.3258, 0.9675], ["Sr", 0.1861, 0.5, 0.9367], ["Sr", 0.036, 0.5695, 0.653], ["Si", 0.6584, 0.5305, 0.6377], ["Sr", 0.2629, 0.0175, 0.6558], ["O", 0.0197, 0.3315, 0.6307], ["O", 0.7803, 0.5193, 0.7823], ["O", 0.4967, 0.4727, 0.9687], ["O", 0.4696, 0.9944, 0.9684], ["Sr", 0.8335, 0.7481, 0.804], ["O", 0.2598, 0.7076, 0.8392], ["Sr", 0.4355, 0.041, 0.7796], ["Sr", 0.1174, 0.1985, 0.8624], ["O", 0.0137, 0.5145, 0.9666], ["O", 0.6125, 0.7991, 0.8511], ["O", 0.9892, 0.487, 0.5626], ["O", 0.4923, 0.492, 0.5626], ["Sr", 0.651, 0.0504, 0.9378], ["Sr", 0.0066, 0.8403, 0.5953], ["O", 0.4516, 0.0035, 0.9064], ["O", 0.0852, 0.679, 0.6124], ["O", 0.828, 0.6546, 0.9677], ["Sr", 0.6665, 0.6776, 0.9402], ["O", 0.3692, 0.6585, 0.6236], ["Sr", 0.5618, 0.6703, 0.5955], ["O", 0.5098, 0.4343, 0.6203], ["Sr", 0.2858, 0.3901, 0.6488], ["O", 0.8968, 0.2361, 0.8617], ["O", 0.1712, 0.322, 0.5644], ["O", 0.6709, 0.1269, 0.758], ["Si", 0.4917, 0.325, 0.9565], ["O", 0.9786, 0.9763, 0.8427], ["Sr", 0.0517, 0.5434, 0.8667], ["Sr", 0.7558, 0.1988, 0.6457], ["Sr", 0.0686, 0.6075, 0.7889], ["O", 0.7653, 0.6732, 0.621], ["Sr", 0.3907, 0.2651, 0.5854], ["O", 0.3186, 0.2312, 0.6793], ["O", 0.9203, 0.6467, 0.8418], ["O", 0.8183, 0.1537, 0.5618], ["O", 0.5254, 0.0057, 0.5623], ["Si", 0.8847, 0.2164, 0.8932], ["Sr", 0.8375, 0.4912, 0.9349], ["Sr", 0.27, 0.8635, 0.9384], ["O", 0.2605, 0.5258, 0.6865], ["Si", 0.6744, 0.0144, 0.5743], ["O", 0.6827, 0.0165, 0.605], ["Sr", 0.9271, 0.2367, 0.7711], ["Sr", 0.5822, 0.323, 0.6815], ["O", 0.1974, 0.7847, 0.6762], ["Sr", 0.4191, 0.82, 0.8769], ["O", 0.3342, 0.6827, 0.9664], ["O", 0.6027, 0.5531, 0.6661], ["O", 0.0281, 0.9764, 0.9692], ["O", 0.5233, 0.42, 0.8284]]}, "structure_after_r2scan": {"lattice_angstrom": [[9.228, 5.328, 0.0], [-9.228, 5.328, 0.0], [0.0, 0.0, 51.649]], "sites_fractional": [["Si", 0.9983, 0.4993, 0.5318], ["Si", 0.1672, 0.8347, 0.5322], ["Si", 0.998, 0.9961, 0.5317], ["Si", 0.1692, 0.334, 0.5328], ["Si", 0.334, 0.6679, 0.5321], ["Si", 0.3328, 0.1663, 0.5222], ["Si", 0.4974, 0.5016, 0.5316], ["Si", 0.6679, 0.8375, 0.5297], ["Si", 0.5053, 0.0018, 0.5296], ["Si", 0.6624, 0.3297, 0.532], ["Si", 0.8326, 0.6671, 0.5323], ["Si", 0.8358, 0.1685, 0.5294], ["C", 0.1668, 0.6677, 0.5195], ["C", 0.3366, 0.0001, 0.5186], ["C", 0.1648, 0.1656, 0.5188], ["C", 0.3319, 0.5004, 0.5191], ["C", 0.4997, 0.8338, 0.5182], ["C", 0.4997, 0.3351, 0.5181], ["C", 0.666, 0.6685, 0.5194], ["C", 0.8352, 0.0014, 0.518], ["C", 0.6685, 0.1682, 0.5181], ["C", 0.8299, 0.4983, 0.5195], ["C", 0.0005, 0.8325, 0.519], ["C", 0.0027, 0.3337, 0.5192], ["Si", 0.1659, 0.6663, 0.4828], ["Si", 0.3338, 0.9988, 0.481], ["Si", 0.1654, 0.1667, 0.4813], ["Si", 0.3325, 0.5004, 0.4826], ["Si", 0.4999, 0.8329, 0.4818], ["Si", 0.5008, 0.3347, 0.4811], ["Si", 0.6664, 0.6673, 0.4825], ["Si", 0.8336, 0.9996, 0.4818], ["Si", 0.6677, 0.1673, 0.4817], ["Si", 0.833, 0.4997, 0.4827], ["Si", 0.9994, 0.832, 0.4825], ["Si", 0.001, 0.334, 0.4824], ["C", 0.1667, 0.5, 0.4698], ["C", 0.3333, 0.8333, 0.4698], ["C", 0.1667, 1.0, 0.4698], ["C", 0.3333, 0.3333, 0.4698], ["C", 0.5, 0.6667, 0.4698], ["C", 0.5, 0.1667, 0.4698], ["C", 0.6667, 0.5, 0.4698], ["C", 0.8333, 0.8333, 0.4698], ["C", 0.6667, 1.0, 0.4698], ["C", 0.8333, 0.3333, 0.4698], ["C", 0.0, 0.6667, 0.4698], ["C", 0.0, 0.1667, 0.4698], ["Si", 0.1667, 0.5, 0.4331], ["Si", 0.3333, 0.8333, 0.4331], ["Si", 0.1667, 1.0, 0.4331], ["Si", 0.3333, 0.3333, 0.4331], ["Si", 0.5, 0.6667, 0.4331], ["Si", 0.5, 0.1667, 0.4331], ["Si", 0.6667, 0.5, 0.4331], ["Si", 0.8333, 0.8333, 0.4331], ["Si", 0.6667, 1.0, 0.4331], ["Si", 0.8333, 0.3333, 0.4331], ["Si", 0.0, 0.6667, 0.4331], ["Si", 0.0, 0.1667, 0.4331], ["C", 0.1667, 0.6667, 0.4209], ["C", 0.3333, 0.0, 0.4209], ["C", 0.1667, 0.1667, 0.4209], ["C", 0.3333, 0.5, 0.4209], ["C", 0.5, 0.8333, 0.4209], ["C", 0.5, 0.3333, 0.4209], ["C", 0.6667, 0.6667, 0.4209], ["C", 0.8333, 0.0, 0.4209], ["C", 0.6667, 0.1667, 0.4209], ["C", 0.8333, 0.5, 0.4209], ["C", 0.0, 0.8333, 0.4209], ["C", 0.0, 0.3333, 0.4209], ["Si", 0.1667, 0.6667, 0.3843], ["Si", 0.3333, 0.0, 0.3843], ["Si", 0.1667, 0.1667, 0.3843], ["Si", 0.3333, 0.5, 0.3843], ["Si", 0.5, 0.8333, 0.3843], ["Si", 0.5, 0.3333, 0.3843], ["Si", 0.6667, 0.6667, 0.3843], ["Si", 0.8333, 0.0, 0.3843], ["Si", 0.6667, 0.1667, 0.3843], ["Si", 0.8333, 0.5, 0.3843], ["Si", 0.0, 0.8333, 0.3843], ["Si", 0.0, 0.3333, 0.3843], ["C", 1.0, 0.5, 0.3723], ["C", 0.1667, 0.8333, 0.3723], ["C", 0.0, 0.0, 0.3723], ["C", 0.1667, 0.3333, 0.3723], ["C", 0.3333, 0.6667, 0.3723], ["C", 0.3333, 0.1667, 0.3723], ["C", 0.5, 0.5, 0.3723], ["C", 0.6667, 0.8333, 0.3723], ["C", 0.5, 1.0, 0.3723], ["C", 0.6667, 0.3333, 0.3723], ["C", 0.8333, 0.6667, 0.3723], ["C", 0.8333, 0.1667, 0.3723], ["Si", 1.0, 0.5, 0.3356], ["Si", 0.1667, 0.8333, 0.3356], ["Si", 0.0, 0.0, 0.3356], ["Si", 0.1667, 0.3333, 0.3356], ["Si", 0.3333, 0.6667, 0.3356], ["Si", 0.3333, 0.1667, 0.3356], ["Si", 0.5, 0.5, 0.3356], ["Si", 0.6667, 0.8333, 0.3356], ["Si", 0.5, 1.0, 0.3356], ["Si", 0.6667, 0.3333, 0.3356], ["Si", 0.8333, 0.6667, 0.3356], ["Si", 0.8333, 0.1667, 0.3356], ["C", 0.1667, 0.6667, 0.3234], ["C", 0.3333, 0.0, 0.3234], ["C", 0.1667, 0.1667, 0.3234], ["C", 0.3333, 0.5, 0.3234], ["C", 0.5, 0.8333, 0.3234], ["C", 0.5, 0.3333, 0.3234], ["C", 0.6667, 0.6667, 0.3234], ["C", 0.8333, 0.0, 0.3234], ["C", 0.6667, 0.1667, 0.3234], ["C", 0.8333, 0.5, 0.3234], ["C", 0.0, 0.8333, 0.3234], ["C", 0.0, 0.3333, 0.3234], ["H", 0.1667, 0.6667, 0.3027], ["H", 0.3333, 0.0, 0.3027], ["H", 0.1667, 0.1667, 0.3027], ["H", 0.3333, 0.5, 0.3027], ["H", 0.5, 0.8333, 0.3027], ["H", 0.5, 0.3333, 0.3027], ["H", 0.6667, 0.6667, 0.3027], ["H", 0.8333, 0.0, 0.3027], ["H", 0.6667, 0.1667, 0.3027], ["H", 0.8333, 0.5, 0.3027], ["H", 0.0, 0.8333, 0.3027], ["H", 0.0, 0.3333, 0.3027], ["Si", 0.0017, 0.4996, 0.998], ["Si", 0.1636, 0.8315, 0.0078], ["Si", 0.0031, 0.995, 0.9993], ["Si", 0.1655, 0.3298, 0.9989], ["Si", 0.3375, 0.6706, 0.9978], ["Si", 0.3308, 0.1678, 0.0009], ["Si", 0.4991, 0.4986, 0.0007], ["Si", 0.669, 0.8413, 0.9979], ["Si", 0.4943, 0.9961, 0.9993], ["Si", 0.6638, 0.3298, 0.0009], ["Si", 0.8308, 0.6608, 0.9988], ["Si", 0.8373, 0.1695, 0.9985], ["C", 0.1682, 0.666, 0.0117], ["C", 0.3307, 0.0009, 0.0127], ["C", 0.1657, 0.1647, 0.0124], ["C", 0.3329, 0.5005, 0.011], ["C", 0.5004, 0.834, 0.0117], ["C", 0.4992, 0.3324, 0.0131], ["C", 0.6663, 0.6686, 0.0107], ["C", 0.8374, 0.0018, 0.0113], ["C", 0.6651, 0.1636, 0.0112], ["C", 0.833, 0.4963, 0.0114], ["C", 0.9952, 0.827, 0.013], ["C", 0.0019, 0.3352, 0.0116], ["Si", 0.1669, 0.6655, 0.0491], ["Si", 0.3334, 0.0008, 0.0496], ["Si", 0.1661, 0.1668, 0.0486], ["Si", 0.3335, 0.5005, 0.048], ["Si", 0.5007, 0.8332, 0.0481], ["Si", 0.4997, 0.3335, 0.0491], ["Si", 0.6663, 0.6672, 0.0479], ["Si", 0.8341, 0.0008, 0.0479], ["Si", 0.6671, 0.1658, 0.0481], ["Si", 0.8331, 0.4986, 0.0482], ["Si", 0.998, 0.832, 0.0496], ["Si", 0.9999, 0.3333, 0.048], ["C", 0.1667, 0.5, 0.0608], ["C", 0.3333, 0.8333, 0.0608], ["C", 0.1667, 1.0, 0.0608], ["C", 0.3333, 0.3333, 0.0608], ["C", 0.5, 0.6667, 0.0608], ["C", 0.5, 0.1667, 0.0608], ["C", 0.6667, 0.5, 0.0608], ["C", 0.8333, 0.8333, 0.0608], ["C", 0.6667, 1.0, 0.0608], ["C", 0.8333, 0.3333, 0.0608], ["C", 0.0, 0.6667, 0.0608], ["C", 0.0, 0.1667, 0.0608], ["Si", 0.1667, 0.5, 0.0975], ["Si", 0.3333, 0.8333, 0.0975], ["Si", 0.1667, 1.0, 0.0975], ["Si", 0.3333, 0.3333, 0.0975], ["Si", 0.5, 0.6667, 0.0975], ["Si", 0.5, 0.1667, 0.0975], ["Si", 0.6667, 0.5, 0.0975], ["Si", 0.8333, 0.8333, 0.0975], ["Si", 0.6667, 1.0, 0.0975], ["Si", 0.8333, 0.3333, 0.0975], ["Si", 0.0, 0.6667, 0.0975], ["Si", 0.0, 0.1667, 0.0975], ["C", 0.1667, 0.6667, 0.1097], ["C", 0.3333, 0.0, 0.1097], ["C", 0.1667, 0.1667, 0.1097], ["C", 0.3333, 0.5, 0.1097], ["C", 0.5, 0.8333, 0.1097], ["C", 0.5, 0.3333, 0.1097], ["C", 0.6667, 0.6667, 0.1097], ["C", 0.8333, 0.0, 0.1097], ["C", 0.6667, 0.1667, 0.1097], ["C", 0.8333, 0.5, 0.1097], ["C", 0.0, 0.8333, 0.1097], ["C", 0.0, 0.3333, 0.1097], ["Si", 0.1667, 0.6667, 0.1463], ["Si", 0.3333, 0.0, 0.1463], ["Si", 0.1667, 0.1667, 0.1463], ["Si", 0.3333, 0.5, 0.1463], ["Si", 0.5, 0.8333, 0.1463], ["Si", 0.5, 0.3333, 0.1463], ["Si", 0.6667, 0.6667, 0.1463], ["Si", 0.8333, 0.0, 0.1463], ["Si", 0.6667, 0.1667, 0.1463], ["Si", 0.8333, 0.5, 0.1463], ["Si", 0.0, 0.8333, 0.1463], ["Si", 0.0, 0.3333, 0.1463], ["C", 1.0, 0.5, 0.1583], ["C", 0.1667, 0.8333, 0.1583], ["C", 0.0, 0.0, 0.1583], ["C", 0.1667, 0.3333, 0.1583], ["C", 0.3333, 0.6667, 0.1583], ["C", 0.3333, 0.1667, 0.1583], ["C", 0.5, 0.5, 0.1583], ["C", 0.6667, 0.8333, 0.1583], ["C", 0.5, 1.0, 0.1583], ["C", 0.6667, 0.3333, 0.1583], ["C", 0.8333, 0.6667, 0.1583], ["C", 0.8333, 0.1667, 0.1583], ["Si", 1.0, 0.5, 0.195], ["Si", 0.1667, 0.8333, 0.195], ["Si", 0.0, 0.0, 0.195], ["Si", 0.1667, 0.3333, 0.195], ["Si", 0.3333, 0.6667, 0.195], ["Si", 0.3333, 0.1667, 0.195], ["Si", 0.5, 0.5, 0.195], ["Si", 0.6667, 0.8333, 0.195], ["Si", 0.5, 1.0, 0.195], ["Si", 0.6667, 0.3333, 0.195], ["Si", 0.8333, 0.6667, 0.195], ["Si", 0.8333, 0.1667, 0.195], ["C", 0.1667, 0.6667, 0.2072], ["C", 0.3333, 0.0, 0.2072], ["C", 0.1667, 0.1667, 0.2072], ["C", 0.3333, 0.5, 0.2072], ["C", 0.5, 0.8333, 0.2072], ["C", 0.5, 0.3333, 0.2072], ["C", 0.6667, 0.6667, 0.2072], ["C", 0.8333, 0.0, 0.2072], ["C", 0.6667, 0.1667, 0.2072], ["C", 0.8333, 0.5, 0.2072], ["C", 0.0, 0.8333, 0.2072], ["C", 0.0, 0.3333, 0.2072], ["H", 0.1667, 0.6667, 0.2279], ["H", 0.3333, 0.0, 0.2279], ["H", 0.1667, 0.1667, 0.2279], ["H", 0.3333, 0.5, 0.2279], ["H", 0.5, 0.8333, 0.2279], ["H", 0.5, 0.3333, 0.2279], ["H", 0.6667, 0.6667, 0.2279], ["H", 0.8333, 0.0, 0.2279], ["H", 0.6667, 0.1667, 0.2279], ["H", 0.8333, 0.5, 0.2279], ["H", 0.0, 0.8333, 0.2279], ["H", 0.0, 0.3333, 0.2279], ["O", 0.8433, 0.1794, 0.9671], ["Sr", 0.34, 0.8376, 0.5952], ["O", 0.6721, 0.8598, 0.9667], ["O", 0.2212, 0.664, 0.9047], ["O", 0.9991, 0.3536, 0.8099], ["O", 0.8172, 0.6486, 0.9088], ["Sr", 0.4376, 0.5971, 0.8263], ["Sr", 0.7862, 0.3845, 0.7407], ["Si", 0.4361, 0.231, 0.8264], ["O", 0.6327, 0.3103, 0.5628], ["Sr", 0.8033, 0.7148, 0.8685], ["Sr", 0.668, 0.8603, 0.7581], ["Sr", 0.5492, 0.4364, 0.7771], ["O", 0.7817, 0.2815, 0.9024], ["O", 0.533, 0.1495, 0.8266], ["O", 0.5521, 0.383, 0.7293], ["O", 0.5204, 0.7925, 0.7166], ["O", 0.1927, 0.0967, 0.6155], ["O", 0.3465, 0.677, 0.5634], ["O", 0.8299, 0.67, 0.5635], ["O", 0.1332, 0.8394, 0.7942], ["Sr", 0.4155, 0.7684, 0.6638], ["O", 0.3186, 0.1658, 0.8502], ["Sr", 0.4903, 0.5567, 0.7053], ["O", 0.3497, 0.1839, 0.9686], ["Sr", 0.3021, 0.1677, 0.723], ["O", 0.05, 0.4875, 0.744], ["Sr", 0.7879, 0.3633, 0.8256], ["Sr", 0.1636, 0.5046, 0.5936], ["Sr", 0.8148, 0.4842, 0.5905], ["Sr", 0.5766, 0.0398, 0.7132], ["O", 0.3598, 0.1972, 0.797], ["Sr", 0.0072, 0.15, 0.5966], ["O", 0.5085, 0.3393, 0.926], ["O", 0.1083, 0.188, 0.742], ["O", 0.8089, 0.0424, 0.9045], ["O", 0.8002, 0.2749, 0.697], ["Sr", 0.1698, 0.8653, 0.8395], ["Sr", 0.9967, 0.1219, 0.9412], ["Sr", 0.7732, 0.984, 0.8306], ["Sr", 0.1176, 0.0403, 0.7788], ["O", 0.1917, 0.8618, 0.5629], ["O", 0.9973, 0.9997, 0.5626], ["O", 0.5754, 0.6642, 0.787], ["O", 0.6382, 0.3249, 0.9683], ["O", 0.0457, 0.2986, 0.8971], ["O", 0.3479, 0.9777, 0.7376], ["Sr", 0.2391, 0.7213, 0.72], ["Sr", 0.5259, 0.2166, 0.8889], ["O", 0.5163, 0.0511, 0.6649], ["O", 0.8712, 0.9677, 0.7872], ["Sr", 0.0572, 0.3321, 0.7094], ["O", 0.7458, 0.4247, 0.6417], ["O", 0.6708, 0.8666, 0.5621], ["O", 0.1649, 0.3172, 0.9678], ["Sr", 0.1869, 0.4908, 0.9381], ["Sr", 0.0358, 0.5637, 0.6523], ["Si", 0.6644, 0.5241, 0.6378], ["Sr", 0.2641, 0.0078, 0.6556], ["O", 0.0228, 0.3288, 0.6309], ["O", 0.8007, 0.4977, 0.7836], ["O", 0.4989, 0.4742, 0.9681], ["O", 0.4642, 0.9898, 0.9688], ["Sr", 0.8509, 0.7272, 0.8052], ["O", 0.2777, 0.695, 0.842], ["Sr", 0.4373, 0.021, 0.7807], ["Sr", 0.0983, 0.1798, 0.8574], ["O", 0.0167, 0.5142, 0.9668], ["O", 0.614, 0.7655, 0.8525], ["O", 0.9922, 0.4888, 0.5628], ["O", 0.4918, 0.4885, 0.5625], ["Sr", 0.6457, 0.0509, 0.9389], ["Sr", 0.0124, 0.8384, 0.5946], ["O", 0.4451, 0.9927, 0.9065], ["O", 0.0966, 0.6837, 0.6131], ["O", 0.8304, 0.6517, 0.9679], ["Sr", 0.6809, 0.687, 0.9403], ["O", 0.375, 0.6484, 0.6234], ["Sr", 0.5706, 0.6667, 0.5949], ["O", 0.5184, 0.428, 0.6198], ["Sr", 0.2934, 0.3829, 0.6477], ["O", 0.8571, 0.1948, 0.8592], ["O", 0.1714, 0.3208, 0.5643], ["O", 0.6795, 0.1063, 0.7591], ["Si", 0.4917, 0.3246, 0.9565], ["O", 0.971, 0.9395, 0.8433], ["Sr", 0.0705, 0.5313, 0.8692], ["Sr", 0.759, 0.1897, 0.6451], ["Sr", 0.0727, 0.5847, 0.79], ["O", 0.7723, 0.6692, 0.6218], ["Sr", 0.3934, 0.2616, 0.5845], ["O", 0.327, 0.2245, 0.6792], ["O", 0.9351, 0.6197, 0.8414], ["O", 0.819, 0.1527, 0.562], ["O", 0.5266, 0.0053, 0.5623], ["Si", 0.8667, 0.2006, 0.891], ["Sr", 0.8346, 0.4808, 0.936], ["Sr", 0.2681, 0.8476, 0.9395], ["O", 0.267, 0.5164, 0.6866], ["Si", 0.675, 0.0131, 0.5741], ["O", 0.6809, 0.0139, 0.6049], ["Sr", 0.9426, 0.2194, 0.7715], ["Sr", 0.5894, 0.3135, 0.6813], ["O", 0.2, 0.7747, 0.6771], ["Sr", 0.4387, 0.8085, 0.8795], ["O", 0.3329, 0.6784, 0.9666], ["O", 0.6071, 0.5439, 0.6661], ["O", 0.0201, 0.9742, 0.969], ["O", 0.5383, 0.4073, 0.8284]]}, "definitions": "The barrier for holes is the channel's valence edge less the insulator's, and that for electrons is the insulator's conduction edge less the channel's. By our own rule, the glass's valence edge passes over one filled level for every 20 anions, which in oxides usually puts it 0.2 to 0.7 eV under the highest, and with nitrogen can put it further. Its conduction edge passes over up to as many empty levels that are spread over fewer than ten atoms.", "notes_on_the_results": {"known_limit": "Against 12 measured cases on GaN and SiC, ten of this method's conduction edges were within about 0.8 eV, as often high as low. MgO's was about 3 eV too low, and that of an oxide of Al and Ti 1.5 eV too high. So a change in the barrier for electrons between insulators was no better than predicting none. "}, "run_times": ["r²SCAN and HSE06 on the channel's crystal (8 atoms): 8 s on 16 vCPUs (Intel Xeon).", "melt, quench and vibrations of the glass with PET-MAD, 6 runs (103 atoms): 1,619 to 1,664 s each on 4 vCPUs (AMD EPYC).", "r²SCAN relaxation of the glass in the DFT code, 6 runs (103 atoms): 164 to 720 s each on 16 vCPUs (AMD EPYC, Intel Xeon).", "levels of the glass in the DFT code, once with HSE06 and twice with dielectric-dependent PBE0, 6 runs (103 atoms): 266 to 634 s each on 16 vCPUs (AMD EPYC, Intel Xeon).", "melt and quench of the insulator on the channel with PET-MAD, 10 runs (277 atoms): 716 to 1,211 s each on 16 vCPUs (AMD EPYC).", "r²SCAN relaxation of the stack in the DFT code, 10 runs (373 atoms): 279 to 687 s each on 16 vCPUs (AMD EPYC, Intel Xeon)."]}